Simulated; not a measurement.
{"formula": "K2SrTa2O7", "space_group": "I4/mmm", "property": "spin–orbit splittings at the band edges", "method": {"name": "r²SCAN with spin–orbit coupling", "program": "dft", "known_error": "In our tests on 11 semiconductors with no atom heavier than tellurium, r²SCAN's split-off energies were typically 5% under the measured ones (in Carrier and Wei, arXiv:cond-mat/0403409), while its gaps are usually too narrow, and its spin splittings have had only one test against measurement (Sakano et al., arXiv:1205.3005)."}, "notes": ["The bands, and so the gap, were made self-consistent with spin–orbit coupling, with no atom moved.", "The crystal has an inversion, which with time reversal keeps every level twofold, so no band's spins are split.", "Coordinates of k are in the reciprocal axes of the conventional cell.", "The remaining notes are on the crystal's structure and ground state.", "The gap in r²SCAN is typically 20 to 30% too narrow, by our tests."], "structure": {"cell": {"a": 3.979, "c": 21.774}, "sites": [["K", "4e", 0, 0, 0.1932], ["Sr", "2a", 0, 0, 0], ["Ta", "4e", 0, 0, 0.4033], ["O", "2b", 0, 0, 0.5], ["O", "4e", 0, 0, 0.3183], ["O", "8g", 0, 0.5, 0.0877]], "relaxed_in": "r²SCAN", "starting_structure": "a measured one from the Crystallography Open Database"}, "values": {"r²SCAN_gap_without_the_coupling_eV": 2.61, "r²SCAN_gap_with_the_coupling_eV": 2.6, "valence_top_at": "near k = (0.5, 0.49, 0.01)", "conduction_bottom_at": "Γ", "valence_spin_splitting_meV": 0, "valence_spin_splitting_coefficient_α_eV_Å": 0, "conduction_spin_splitting_meV": 0, "conduction_spin_splitting_coefficient_α_eV_Å": 0}, "measured": ["Measured: optical gap 3.8 eV (roughly, at an unstated temperature, by diffuse reflectance, on a powder)."], "ground_state": {"method": "r²SCAN", "program": "dft", "energy_above_hull_meV_per_atom": 0, "magnetic_order": "none"}, "notes_on_the_results": {"notes": ["Without the coupling, neither edge is a threefold level that lies clear of the other bands, so no split-off energy is given."]}, "run_times": {"this_property": ["r²SCAN+SOC single point with band energies (12 atoms, 64 k-points, with a search for the band edges over many further k-points): 11 s on 16 vCPUs (AMD EPYC)."]}}